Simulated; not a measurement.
{"material": "amorphous Si₆₂Na₂₀Li₁₈ oxide", "family": "silicate glasses and oxynitrides", "design": {"base": "Si", "second": "Li", "second_percent": 18, "third": "Na", "third_percent": 20, "fourth": null, "fourth_percent": 0, "nitrogen": 0}, "nominal_atomic_percent": {"Li": 7.41, "Na": 8.23, "O": 58.85, "Si": 25.51}, "method": "One cell of this glass, which learned potentials quenched from the melt and DFT then relaxed. One cell's values scatter about the glass's. Springs kept the hot anions from pairing. So fast a quench leaves more disorder than a real glass has, and the composition may really crystallise or unmix. VASP then calculated the cells in r²SCAN+rVV10 at one k-point, without spin. A learned potential proposes how the ions follow a strain or a field, and directions in which it slides are pinned. That can leave one cell's modulus a fifth too high. The moduli are Voigt's averages, an upper bound. Neighbours are counted within 1.32 times the cation's usual distance to its three nearest anions, and their means are over the cations. The mean bond length averages each kind of bond's median. The formation energy is from the elements' crystals and molecules, with no correction. The electrons' responses are plain r²SCAN's. The spectrum is of independent electrons on a finer mesh, with the empty bands raised by HSE06's shift. Tauc's line is fitted where α is 30,000 to 200,000 per cm, and no gap is given where it ends well below the cells' lowest transitions. The index is at 633 nm, from ε∞ in a finite field, with that spectrum's dispersion.", "check_against_measurements": {"summary": "Against measurements on dense films and bulk glasses of oxides and oxynitrides, this method's mean error, and its root-mean-square error in a change, were: density 1% low and 5% (45 cases); Young's modulus 18% low and 21% (29 cases); index 1% high and 3% (34 cases); dielectric constant κ 3% low and 37% (76 cases); Tauc gap 13% low and 23% (31 cases, and 1 with no value). Over amorphous materials of all sorts, they were 1% high and 2% for 50 bond lengths, and 1% high and 13% for 53 coordination numbers. No formation energy or thermal conductivity was compared.", "properties": {"density": {"bar": "met", "least_change_taken_as_resolved": "12%"}, "Young's modulus": {"bar": "missed, with an error in a change of 21% (23% among films), against a bar of 11% and 64% for predicting no change", "least_change_taken_as_resolved": "26%"}, "refractive index": {"bar": "missed, with an error in a change of 4.1% among films, against a bar of 3.5% and 19% for predicting no change", "least_change_taken_as_resolved": "7%"}, "dielectric constant κ": {"bar": "missed, with an error in a change of 37% (45% among films), against a bar of 15% and 90% for predicting no change", "least_change_taken_as_resolved": "45%"}, "Tauc gap": {"bar": "missed, with an error in a change of 23%, against a bar of 9% and 39% for predicting no change", "least_change_taken_as_resolved": "26%"}, "mean bond length": {"bar": "missed, with an error in a change of 2.7% among films, against a bar of 2% and 22% for predicting no change", "least_change_taken_as_resolved": "4%"}, "mean coordination number": {"bar": "missed, with an error in a change of 13% (15% among films), against a bar of 10% and 69% for predicting no change", "least_change_taken_as_resolved": "17%"}}}, "atoms_in_the_cell": {"Li": 8, "Na": 8, "O": 60, "Si": 26}, "density_g_per_cm3": 2.355, "youngs_modulus_gpa": 60.206, "mean_coordination": 4.143, "mean_bond_length_angstrom": 1.88, "formation_energy_ev_per_atom": -2.818, "bulk_modulus_gpa": 39.71, "shear_modulus_gpa": 24.134, "failures": [], "structure_from_the_learned_potential": {"cubic_cell_side_angstrom": 11.093, "positions_angstrom": {"Li": [[7.775, 8.217, 8.924], [4.963, 3.945, 7.583], [10.582, 3.454, 3.844], [5.727, 1.791, 8.873], [10.715, 7.622, 9.587], [8.237, 11.01, 8.667], [5.734, 10.325, 10.874], [10.96, 0.463, 10.386]], "Na": [[7.902, 2.522, 6.975], [0.909, 2.801, 0.862], [6.088, 5.633, 1.999], [8.704, 8.632, 0.703], [9.702, 1.246, 2.019], [9.756, 5.957, 7.327], [11.026, 4.112, 9.265], [0.502, 9.776, 4.344]], "O": [[1.955, 7.816, 6.614], [10.079, 10.723, 8.827], [5.771, 7.129, 8.772], [1.428, 9.188, 2.027], [9.858, 10.31, 3.078], [9.041, 2.538, 3.947], [6.635, 1.449, 4.156], [1.508, 5.24, 6.467], [8.255, 8.183, 3.049], [4.712, 3.474, 9.242], [3.388, 1.055, 7.491], [6.885, 3.55, 2.635], [7.292, 10.55, 2.483], [10.167, 1.134, 6.579], [7.855, 9.328, 7.548], [3.149, 2.343, 0.051], [9.184, 5.865, 0.884], [8.841, 7.541, 5.622], [5.643, 1.339, 1.76], [6.857, 6.108, 10.961], [0.606, 0.585, 1.144], [4.805, 5.013, 4.199], [7.774, 1.736, 9.084], [3.421, 6.178, 8.0], [9.961, 3.724, 7.228], [8.925, 6.785, 9.444], [7.064, 3.919, 5.167], [4.589, 7.997, 6.499], [10.119, 2.252, 10.49], [4.525, 7.183, 0.066], [3.319, 3.377, 6.205], [0.718, 2.984, 5.407], [1.162, 10.837, 7.276], [7.916, 9.9, 4.96], [3.219, 7.135, 4.419], [3.128, 4.902, 10.903], [8.476, 4.221, 9.951], [7.726, 2.32, 0.526], [6.684, 8.733, 10.589], [3.606, 5.96, 2.132], [0.084, 6.964, 2.225], [1.929, 7.165, 0.406], [2.278, 4.628, 4.068], [5.663, 5.587, 6.661], [5.32, 3.729, 0.681], [10.92, 4.25, 2.186], [4.871, 10.55, 3.431], [10.188, 9.622, 6.318], [2.225, 0.16, 3.238], [3.028, 9.68, 5.104], [9.298, 5.812, 3.565], [3.103, 10.839, 0.798], [4.798, 0.526, 10.031], [3.846, 1.185, 4.976], [1.035, 2.292, 7.907], [6.864, 6.419, 4.352], [5.589, 2.277, 6.874], [0.694, 6.447, 8.586], [2.051, 0.559, 9.654], [10.794, 8.536, 0.063]], "Si": [[10.62, 10.818, 7.356], [8.582, 2.562, 10.197], [4.145, 1.939, 6.372], [4.098, 3.596, 10.664], [5.939, 7.345, 10.397], [6.101, 0.421, 3.02], [3.204, 8.186, 5.656], [10.209, 5.647, 2.161], [4.854, 6.76, 7.516], [6.108, 5.215, 5.127], [10.92, 2.568, 6.783], [8.429, 9.811, 3.416], [3.369, 0.768, 10.649], [6.393, 2.713, 1.316], [3.42, 5.707, 3.703], [0.718, 8.016, 1.133], [1.844, 6.436, 7.525], [8.376, 6.994, 4.148], [1.981, 4.013, 5.551], [8.419, 5.729, 10.529], [3.489, 10.942, 4.18], [8.622, 9.12, 6.202], [1.923, 0.916, 8.091], [7.516, 2.836, 3.985], [1.748, 10.769, 1.72], [3.251, 6.316, 0.572]]}}, "structure_relaxed_by_dft": {"cubic_cell_side_angstrom": 11.081, "positions_angstrom": {"Li": [[7.755, 8.208, 8.91], [4.936, 3.958, 7.571], [10.579, 3.474, 3.85], [5.728, 1.796, 8.855], [10.701, 7.641, 9.568], [8.213, 10.991, 8.654], [5.75, 10.327, 10.895], [10.95, 0.457, 10.387]], "Na": [[7.903, 2.534, 6.977], [0.904, 2.802, 0.829], [6.058, 5.63, 2.015], [8.679, 8.579, 0.699], [9.72, 1.267, 2.036], [9.73, 5.956, 7.338], [11.033, 4.122, 9.245], [0.508, 9.803, 4.359]], "O": [[1.946, 7.811, 6.618], [10.074, 10.697, 8.816], [5.782, 7.115, 8.763], [1.425, 9.183, 2.046], [9.866, 10.302, 3.071], [9.042, 2.526, 3.96], [6.631, 1.439, 4.147], [1.509, 5.231, 6.463], [8.258, 8.168, 3.036], [4.7, 3.47, 9.235], [3.392, 1.065, 7.485], [6.884, 3.548, 2.637], [7.295, 10.535, 2.461], [10.151, 1.128, 6.571], [7.841, 9.327, 7.535], [3.137, 2.332, 0.053], [9.18, 5.853, 0.882], [8.819, 7.527, 5.619], [5.638, 1.336, 1.752], [6.849, 6.098, 10.964], [0.615, 0.596, 1.14], [4.797, 4.99, 4.184], [7.77, 1.732, 9.07], [3.419, 6.173, 7.995], [9.944, 3.725, 7.215], [8.914, 6.79, 9.443], [7.06, 3.909, 5.169], [4.586, 8.008, 6.503], [10.116, 2.257, 10.476], [4.508, 7.169, 0.052], [3.324, 3.378, 6.194], [0.722, 2.967, 5.404], [1.166, 10.823, 7.249], [7.904, 9.886, 4.94], [3.22, 7.114, 4.432], [3.1, 4.893, 10.897], [8.471, 4.221, 9.925], [7.714, 2.335, 0.519], [6.676, 8.723, 10.59], [3.599, 5.965, 2.129], [0.079, 6.959, 2.229], [1.916, 7.172, 0.407], [2.265, 4.614, 4.055], [5.652, 5.588, 6.646], [5.298, 3.733, 0.694], [10.922, 4.236, 2.173], [4.875, 10.522, 3.421], [10.176, 9.606, 6.299], [2.233, 0.177, 3.234], [3.02, 9.668, 5.092], [9.292, 5.795, 3.561], [3.105, 10.814, 0.798], [4.803, 0.529, 10.023], [3.855, 1.178, 4.973], [1.029, 2.284, 7.904], [6.852, 6.404, 4.334], [5.599, 2.291, 6.863], [0.687, 6.423, 8.593], [2.056, 0.536, 9.638], [10.774, 8.552, 0.074]], "Si": [[10.61, 10.8, 7.341], [8.576, 2.564, 10.182], [4.155, 1.941, 6.363], [4.081, 3.594, 10.66], [5.93, 7.332, 10.392], [6.101, 0.412, 3.008], [3.197, 8.179, 5.659], [10.204, 5.635, 2.157], [4.852, 6.762, 7.509], [6.097, 5.201, 5.115], [10.905, 2.563, 6.776], [8.434, 9.799, 3.399], [3.368, 0.758, 10.638], [6.382, 2.718, 1.318], [3.411, 5.693, 3.696], [0.709, 8.019, 1.144], [1.838, 6.429, 7.525], [8.367, 6.979, 4.138], [1.981, 4.006, 5.544], [8.41, 5.722, 10.521], [3.496, 10.926, 4.174], [8.607, 9.109, 6.186], [1.926, 0.909, 8.077], [7.513, 2.828, 3.986], [1.75, 10.76, 1.724], [3.231, 6.313, 0.571]]}}, "run_times": ["melt and quench on the learned potential PET-MAD-S 1.6 (with VASP's single points, to correct its pressure), 6 runs (102 atoms): 4,443 to 6,888 s each on 4 vCPUs (AMD EPYC).", "r²SCAN+rVV10 relaxation in VASP, 6 runs (102 atoms): 396 to 1,273 s each on 16 vCPUs (AMD EPYC, Intel Xeon).", "r²SCAN response to a field in VASP, 4 runs (102 atoms): 860 to 1,852 s each on 16 vCPUs (AMD EPYC, Intel Xeon).", "r²SCAN+rVV10 force constants in VASP, 4 runs (102 atoms): 763 to 1,349 s each on 16 vCPUs (AMD EPYC).", "r²SCAN+rVV10 elastic constants in VASP, 6 runs (102 atoms): 1,252 to 2,685 s each on 16 vCPUs (AMD EPYC, Intel Xeon).", "HSE06 levels in VASP, 4 runs (102 atoms): 84 to 167 s each on 16 vCPUs (AMD EPYC).", "r²SCAN optical spectrum in VASP, 4 runs (102 atoms): 523 to 666 s each on 16 vCPUs (AMD EPYC).", "r²SCAN response to a field in VASP (again, by damped steps, as the Born charges had missed their sum rule) (102 atoms): 1,998 s on 16 vCPUs (AMD EPYC)."]}